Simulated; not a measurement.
{"property": "capture of carriers at a defect's level", "host": "Hf₀.₅Zr₀.₅O₂ in hafnia's polar orthorhombic form, with Hf and Zr in alternate (001) planes", "formula": "HfZrO4", "space_group": "Pc", "defect": "Ta on a site of Hf next to a vacancy of O", "symbol": "Ta_Hf–v_O", "level": "(-1/-2)", "lies_on": "site 4 of O's 4 kinds (2 Hf and 2 Zr at a mean 2.19 Å in the crystal)", "method": "Every value is calculated by DFT, and not measured, in our plane-wave PAW DFT code. Each is under its method's name: the screened hybrid HSE06; DD-r²SCAN, which is r²SCAN with a share of 1/ε∞ = 0.205 of unscreened exact exchange; the middle-range hybrid HISS; or plain r²SCAN, whose gap is too narrow. The cell has 144 sites, on r²SCAN's lattice, with one mean-value k-point and smooth cutoffs centred on 510 eV (HSE06 and HISS) and 540 eV (DD-r²SCAN and r²SCAN). Each charge's start came from a search of many sites, shapes and spins in r²SCAN and HSE06, on an earlier build. HSE06 relaxed those starts. To find two states that a downhill path joins, one charge's structure is then given the other charge and relaxed. Each method relaxed both states at those spins, and followed each along the line through the minima, with closed shells kept unpolarised. Lower electronic states were searched for at both minima's structures, and not at the other points. The points take a looser SCF tolerance than the default, which moved a test's energy by under 0.2 meV. Where the carrier leaves its orbital on the defect, the difference of the two curves is extended as a straight line. Levels have Kumagai and Oba's correction (Phys. Rev. B 89, 195205), and count from that method's own band edges. The ions beyond the cell are added, as a second vibration that a point charge displaces, to the relaxation energies, Huang–Rhys factors, light, barriers and cross-sections. Cross-sections follow Alkauskas, Yan and Van de Walle (Phys. Rev. B 90, 075202), on each method's anharmonic curves. All take HSE06's electron–phonon coupling with the bands within 26 meV of the edge, uncorrected for the cell's charge, and a point charge's Sommerfeld factor at HSE06's harmonic mean mass. That analysis is by our own code. There is no spin–orbit coupling, dispersion term, vibrational entropy or narrowing of the gap by vibrations.", "lab_check": {"result": "This kind missed most of the marks that were set before it was compared with measurements. Only its levels passed. The figures are HSE06's, mostly for Si, Ge and GaN, and no gate oxide or silicon nitride was checked.", "levels": "Passed in HSE06 and DD-r²SCAN, and missed in the other two. 55 of 57 were found, and missed by 0.13 eV on average (10% of the gap), and by up to 0.67. DD-r²SCAN's missed by 0.13, HISS's by 0.18 and r²SCAN's by 0.28. Differences within a host missed by 0.14 eV, which is 90% of their mean size, though those over 0.2 eV had the right sign in 93% of pairs. The only three in oxides (Ga₂O₃ and ZnO) were all about 0.4 eV too shallow (34 to 71% of their depth). HSE06's gaps of GaN and AlN are 8% too narrow, and the other hybrids' 5 to 16% too wide. Oxides' gaps may be further off.", "relaxation_energies": "Missed. 20 were too large by 0.17 eV on average (53% of the measured mean), as an offset and not a factor, and the other hybrids' were larger still. In GaN about 0.07 eV of that comes from how the measured ones are defined. Changes within a host were good to 28%, and those over 0.1 eV had the right sign in 96% of pairs. Ten phonon energies were 37% too low, largely as they leave out the ions beyond the cell.", "light": "Missed. All 16 energies were too low, by 0.45 eV on average (17%; DD-r²SCAN's missed by 12% and HISS's by 11%) and by up to 1.3 in ZnO, though changes over 0.2 eV within a host all had the right sign. Ten widths in GaN were within 11% on average, but their order was unreliable.", "cross_sections": "Missed badly. 30 of 44 got a value. The 16 that release under three times their relaxation energy were off by a median factor of 10, and by up to 10⁵. The other 14 were off by a median factor of about 6,000, and by up to 10¹⁰ or more, nearly all too low, as were all 7 at attractive centres.", "barriers": "Missed. The cross-sections' own had a value for only 11, which missed by 0.02 eV on average, or as much as their size. Of the 16 classical barriers on the curves, 8 were under 0.1 eV, and the rest were 0.12 to 2.3 eV. So a high barrier or a small cross-section here doesn't show that the real capture is slow."}, "known_error": "A random sample, of 69 levels of 25 defects, was repeated in HSE06 in a cell about twice as large, at one k-point. In gaps over 2 eV the levels moved by 0.3% of the gap on average, the relaxation energies by 1.5% of their mean and the barriers by 5% of theirs. In narrower gaps those were 1.3%, 7% and 27%, the last mostly in a few cases. Cross-sections typically moved under twofold, but at worst by over 10⁵ (in Ge). By the later, fuller set of those repeats, about one in nine distances between the minima, and one in seven Huang–Rhys factors, moved by 10% or more. Searching 26 crossings in all coordinates changed their barriers by about 20% of their mean, and lowered 5 by over 0.1 eV. In a small cell, VASP's HSE06 repeated 172 sums of the two relaxation energies to 0.3% of their mean in the wider gaps, and to 0.5% in the narrower. In one more it ended in another electronic state, and was 55% higher. A barrier that rests on an extended curve is rough. Searching 61 defects again, with three times the random moves, found a lower state at 7 of their 183 stable charges (4%).", "definitions": "Q is the mass-weighted distance along the straight line from the higher charge's minimum (x = 0) to the lower's (x = 1). A charge's relaxation energy is its energy at the other's structure above its own minimum. Its phonon energy is from the cell's curvature along Q about that minimum, and its Huang–Rhys factor counts the phonons in its relaxation. A barrier on the curves is the least classical energy at which the two states meet, with the carrier at its band's edge. Tunnelling or a crossing off the line can make a real activation energy far lower, and a repulsive centre's field adds to it. Marcus's is (released − λ)²/4λ, for the mean relaxation energy λ, where the two are within twofold. A capture is inverted if it releases more than the final charge's relaxation energy. Light's energies are vertical ones, between the level and that band's edge. They're given where they lie in the gap and both charges keep the carrier on the defect, and don't show that it glows. A width is at half height, for a Gaussian. It takes one vibration along the line for all those in the cell, and so is narrower than they would give wherever soft and stiff ones both take part. A cross-section is for direct capture by many phonons alone, into one final structure, and is the coefficient over √(3kT/m), with the density-of-states mass. It leaves out capture through excited or hydrogen-like states, other vibrations, Auger capture and light, so a real one can be far larger. The carrier is taken to be in its band, though many oxides trap holes by themselves. A host's atom between the sites, with an empty site beside it, has sometimes just swung aside by about 1 Å, with its bonds whole. A small v is a vacancy.", "notes_with_values_in_HSE06_unless_they_name_another_method": ["In this host HSE06 traps a hole with no defect, about 0.35 eV from its band's edge. So a defect binds one only by as much as its level is deeper than that.", "Some of these results are doubtful; see the notes after them."], "band_gap_eV": {"HSE06": 5.62, "DD-r²SCAN": 6.33, "HISS": 6.49, "r²SCAN": 4.47}, "level_above_valence_band_eV": {"HSE06": 5.14, "DD-r²SCAN": 5.5, "HISS": 5.84, "r²SCAN": 4.31}, "distance_between_the_minima_u½Å": {"HSE06": 2.62, "DD-r²SCAN": 2.67, "HISS": 2.58, "r²SCAN": 2.42}, "longest_move_of_an_atom_Å": {"HSE06": 0.16, "DD-r²SCAN": 0.16, "HISS": 0.16, "r²SCAN": 0.16}, "part_of_each_relaxation_energy_from_ions_beyond_the_cell_eV": 0.29, "states": [{"charge": -1, "net_spin_μB": 0, "structure_in_HSE06": "One Ta lies 0.36 Å from a 7-fold site of Hf, with 6 O at 1.95 to 2.69 Å. A 4-fold site of O is empty, 1.91 Å from the Ta.", "relaxation_energy_eV": {"HSE06": 0.98, "DD-r²SCAN": 1.02, "HISS": 1.03, "r²SCAN": 0.87}, "phonon_energy_meV": {"HSE06": 28, "DD-r²SCAN": 29, "HISS": 30, "r²SCAN": 28}, "Huang_Rhys_factor": {"HSE06": 28.0, "DD-r²SCAN": 29.0, "HISS": 28.0, "r²SCAN": 24.0}}, {"charge": -2, "net_spin_μB": 1, "structure_in_HSE06": "One Ta lies 0.50 Å from a 7-fold site of Hf, with 6 O at 2.00 to 2.78 Å and 1 Zr at 2.91 Å. A 4-fold site of O is empty, 1.75 Å from the Ta.", "relaxation_is_a_rough_one_from_an_extended_curve_in": "r²SCAN", "relaxation_energy_eV": {"HSE06": 0.8, "DD-r²SCAN": 0.86, "HISS": 0.88, "r²SCAN": 0.75}, "phonon_energy_meV": {"HSE06": 29, "DD-r²SCAN": 29, "HISS": 30, "r²SCAN": 28}, "Huang_Rhys_factor": {"HSE06": 21.0, "DD-r²SCAN": 23.0, "HISS": 23.0, "r²SCAN": 20.0}}], "electron_capture": {"reaction": "Ta_Hf–v_O(-1) + e⁻ → Ta_Hf–v_O(-2)", "centre": "repulsive", "energy_released_eV": {"HSE06": 0.48, "DD-r²SCAN": 0.83, "HISS": 0.65, "r²SCAN": 0.15}, "barrier_rests_on_an_extended_curve_in": "r²SCAN", "barrier_on_the_curves_eV": {"HSE06": 0.04, "DD-r²SCAN": 0.0, "HISS": 0.02}, "Marcus's_barrier_eV": {"HSE06": 0.05, "DD-r²SCAN": 0.0, "HISS": 0.02, "r²SCAN": 0.13}, "absorbed_light_that_frees_the_carrier_eV": {"HSE06": 1.46, "DD-r²SCAN": 1.86, "HISS": 1.69, "r²SCAN": 1.02}, "direct_multiphonon_cross_section_at_300_K_cm²": {"HSE06": 2e-16, "DD-r²SCAN": 9.4e-16, "HISS": 4.4e-16, "r²SCAN": 5.9e-18}, "its_range_among_the_hybrids_in_decades": 0.7, "in_HSE06": {"coupling_eV_per_u½Å": 0.051, "coupling_taken_at": "Ta_Hf–v_O(-2)", "Sommerfeld_factor_at_300_K": 0.015, "coefficient_at_300_K_cm³_per_s": 1.8e-09, "cross_section_cm²": {"150 K": 5.1e-17, "450 K": 3.9e-16}, "its_activation_energy_near_300_K_eV": 0.05}}, "hole_capture": {"reaction": "Ta_Hf–v_O(-2) + h⁺ → Ta_Hf–v_O(-1)", "centre": "attractive", "energy_released_eV": {"HSE06": 5.14, "DD-r²SCAN": 5.5, "HISS": 5.84, "r²SCAN": 4.31}, "barrier_rests_on_an_extended_curve_in": "HSE06, DD-r²SCAN and HISS", "barrier_on_the_curves_eV": {"HSE06": "over 2.5", "DD-r²SCAN": "over 2.5", "HISS": "over 2.5", "r²SCAN": "over 2.5"}, "Marcus's_barrier_eV": {"HSE06": "over 2.5", "DD-r²SCAN": "over 2.5", "HISS": "over 2.5", "r²SCAN": "over 2.5"}, "emitted_light_eV": {"HSE06": 4.15, "DD-r²SCAN": 4.47, "HISS": 4.81, "r²SCAN": 3.45}, "its_width_at_0_K_eV": {"HSE06": 0.5, "DD-r²SCAN": 0.51, "HISS": 0.52, "r²SCAN": 0.49}, "doubts_on_the_cross_section": "In HSE06 the capture releases over three times its relaxation energy, where one vibration gives far too little, and other routes usually take over. An attractive centre often captures much faster through its hydrogen-like states.", "direct_multiphonon_cross_section_at_300_K_cm²": {"HSE06": "under 1e-24", "DD-r²SCAN": "under 1e-24", "HISS": "under 1e-24", "r²SCAN": "under 1e-24"}, "in_HSE06": {"coupling_eV_per_u½Å": 0.0094, "coupling_taken_at": "Ta_Hf–v_O(-1)", "Sommerfeld_factor_at_300_K": 18.0}}, "agreement_between_methods": {"the_level_lies": {"in the gap's upper half": "HSE06, DD-r²SCAN, HISS and r²SCAN"}, "the_lower_barrier_on_the_curves_is": {"the electron's": "HSE06, DD-r²SCAN, HISS and r²SCAN"}, "the_electron's_capture_is": {"not inverted": "HSE06, DD-r²SCAN, HISS and r²SCAN"}, "the_hole's_capture_is": {"inverted": "HSE06, DD-r²SCAN, HISS and r²SCAN"}, "range_of_λ_among_the_hybrids_as_percent_of_its_mean": 7}, "atoms_in_HSE06": {"orbital_that_takes_the_carrier": "By Löwdin's projections at x = 0.5 and one k-point, which can make like atoms differ, it has 52% on Ta1 (mostly d), 10% on Zr2 (mostly d), 6% on Hf1 (mostly d) and 5% on Zr1 (mostly d), and 3% on the half of the atoms that is furthest from the defect.", "bonds_and_near_distances_that_change_most_Å_from_-1_to_-2": ["O5–Ta1 2.234 → 2.452", "Zr2–Ta1 3.225 → 3.072", "Hf1–Ta1 3.200 → 3.057", "Zr1–Ta1 3.039 → 2.905", "Zr3–O2 2.342 → 2.247", "O7–Ta1 2.688 → 2.776", "O1–Zr4 2.086 → 2.008", "Zr5–O5 2.112 → 2.040", "Zr2–Zr1 3.532 → 3.468"], "shortest_distances_between_a_vacancy's_neighbours_Å": ["Zr–Ta 3.04 → 2.91 (3.42 in the perfect crystal)", "Hf–Ta 3.20 → 3.06 (3.53 in the perfect crystal)", "Zr–Ta 3.23 → 3.07 (3.48 in the perfect crystal)", "Hf–Zr 3.31 → 3.29 (3.48 in the perfect crystal)", "Zr–Zr 3.53 → 3.47 (3.54 in the perfect crystal)", "Zr–Hf 3.84 → 3.80 (3.91 in the perfect crystal)"], "columns": "atom | place at x = 0, in Å from the defect's middle | move to x = 1, in Å | moments at x = 0 and 1, in μB | Bader charges likewise", "nearest_atoms": ["Ta1 | -0.49 0.64 -0.52 | 0.06 -0.12 0.10 | 0.00 0.56 | 1.73 1.34", "O1 | -0.23 1.69 1.10 | 0.05 0.15 -0.05 | 0.00 0.05 | -1.35 -1.35", "O2 | 0.27 -0.63 -1.90 | 0.03 0.00 -0.10 | 0.00 0.04 | -1.40 -1.41", "Hf1 | 1.84 -1.55 -0.69 | -0.03 0.02 -0.01 | 0.00 0.06 | 2.54 2.47", "Zr1 | 1.56 0.69 1.72 | -0.04 -0.01 0.00 | 0.00 0.05 | 2.35 2.30", "O3 | -2.15 -0.21 0.47 | -0.01 0.00 0.00 | 0.00 0.02 | -1.38 -1.39", "O4 | 0.93 1.86 -1.60 | 0.02 -0.02 0.02 | 0.00 0.01 | -1.37 -1.37", "O5 | -1.62 2.35 -1.39 | -0.05 0.02 -0.06 | 0.00 0.01 | -1.36 -1.35", "Zr2 | -1.13 -1.59 1.73 | 0.03 0.01 -0.01 | 0.00 0.08 | 2.44 2.38", "O6 | 0.32 -0.64 2.99 | 0.01 -0.01 0.03 | 0.00 0.01 | -1.41 -1.41", "O7 | -2.43 -0.38 -2.08 | -0.02 -0.03 -0.01 | 0.00 0.00 | -1.36 -1.35", "O8 | 3.16 -0.30 0.54 | 0.00 0.00 -0.01 | 0.00 0.00 | -1.39 -1.39", "O9 | 2.35 -2.57 1.10 | -0.01 0.00 0.00 | 0.00 0.00 | -1.38 -1.38", "Zr3 | 1.55 0.77 -3.28 | -0.02 -0.01 0.01 | 0.00 0.01 | 2.73 2.73", "Zr4 | -1.10 3.44 1.83 | 0.01 0.01 -0.01 | 0.00 0.02 | 2.74 2.72", "Zr5 | -1.07 3.33 -3.18 | -0.02 -0.02 0.02 | 0.00 0.00 | 2.73 2.72"]}, "curves_in_HSE06": {"columns": "x | Q in u½Å | the cell's energy in eV above its own minimum, of Ta_Hf–v_O(-1) | of Ta_Hf–v_O(-2). Brackets mark a point that the curve leaves out, as one charge's electrons are changing their state there or before it, and a dash one that wasn't obtained.", "points": ["-2.02 | -5.28 | 2.622 | –", "-1.49 | -3.90 | 1.408 | –", "-0.97 | -2.55 | 0.597 | –", "-0.46 | -1.20 | 0.134 | (0.727)", "0.00 | 0.00 | 0.000 | 0.518", "0.25 | 0.65 | 0.042 | 0.322", "0.50 | 1.31 | 0.169 | 0.154", "0.75 | 1.96 | 0.385 | 0.041", "1.00 | 2.62 | 0.695 | 0.000", "1.47 | 3.85 | 1.544 | 0.162", "1.89 | 4.96 | 2.629 | 0.617", "2.32 | 6.08 | (4.014) | 1.410", "2.77 | 7.26 | (5.723) | 2.599"]}, "host_crystal": {"primitive_cell_Å": ["0.0000 5.0511 0.0000", "-0.0077 0.0000 5.0781", "5.2654 0.0000 -0.0080"], "supercell_matrix": [[-2, 1, -1], [1, -2, -1], [-1, -2, 1]], "nearest_image_Å": 12.5, "means_over_directions_in_r²SCAN": {"optical_permittivity": 4.88, "static_permittivity": 23.6, "mean_longitudinal_optical_phonon_meV": 83}, "masses_of_one_band_and_valley_in_HSE06": {"electron": {"density_of_states": 1.8, "harmonic_mean": 1.8}, "hole": {"density_of_states": 2.5, "harmonic_mean": 1.7}}}, "notes_on_the_results": {"notes_with_values_in_HSE06_unless_they_name_another_method": ["At the other charge's structure Ta_Hf–v_O(-1) has a lower electronic state than the one whose values are given: by 0.07 eV in DD-r²SCAN (net spin 0 μB).", "This Ta_Hf–v_O(-2) lies 0.27 eV above the lowest that was found at that charge, which lies on site 1 of O's 4 kinds (1 Hf and 2 Zr at a mean 2.11 Å in the crystal). The level between the two charges' lowest states, which needs a change of site, is at 4.87 eV from the valence band's edge."]}, "run_times": ["HSE06 relaxation and search for lower electronic states in our DFT code, 4 runs (143 atoms): 35 to 57 s each on one H100.", "HSE06 in our DFT code: both charges' relaxations, the points of both curves, and the searches for lower electronic states (143 atoms): 328 s on one H100.", "HSE06 relaxation of the perfect supercell, and band edges in the primitive cell, in our DFT code (144 atoms): 24 s on one H200.", "HSE06 electron–phonon couplings with the band edges in our DFT code (143 atoms): 164 s on one H100.", "DD-r²SCAN in our DFT code: both charges' relaxations, the points of both curves, and the searches for lower electronic states (143 atoms): 377 s on one H100.", "DD-r²SCAN relaxation of the perfect supercell, and band edges in the primitive cell, in our DFT code (144 atoms): 24 s on one H200.", "HISS in our DFT code: both charges' relaxations, the points of both curves, and the searches for lower electronic states (143 atoms): 428 s on one H100.", "HISS relaxation of the perfect supercell, and band edges in the primitive cell, in our DFT code (144 atoms): 34 s on one H200.", "r²SCAN in our DFT code: both charges' relaxations, the points of both curves, and the searches for lower electronic states (143 atoms): 1,619 s on 32 vCPUs (Intel Xeon 6975P-C).", "r²SCAN relaxation of the perfect supercell, and band edges in the primitive cell, in our DFT code (144 atoms): 17 s on 32 vCPUs (AMD EPYC)."]}